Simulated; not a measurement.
{"formula": "Y2Ir4Ga3Al", "space_group": "P-4m2", "property": "electric field gradients and quadrupole couplings", "method": {"name": "r²SCAN", "program": "dft", "known_error": "These runs use's own PAW data, which differ from the ground state's."}, "notes": ["The gradients are for atoms at rest. Vzz is the tensor's principal value of largest size. A coupling is the size of eQVzz/h, for the isotope's tabulated quadrupole moment Q (Stone, IAEA, INDC(NDS)-0833, 2021). A site's number counts its element's sites in the structure's order.", "Spin–orbit coupling is left out, which can move the gradients at and beside Ir. In our tests it moved some heavy elements' by next to nothing, and Bi's in Bi₂Se₃ by over half."], "caution": "Some of these results are doubtful; see the notes after them.", "values": {"sites": {"Y": {"Vzz_1e21_V_per_m2": 0.83, "asymmetry": 0.84}, "Ir1": {"Vzz_1e21_V_per_m2": 29.2, "asymmetry": 0.0, "Vzz_axis": "along c", "isotope": "191Ir", "quadrupole_coupling_size_MHz": 577, "highest_NQR_line_MHz": 289}, "Ir2": {"Vzz_1e21_V_per_m2": 29.6, "asymmetry": 0.0, "Vzz_axis": "along c", "isotope": "191Ir", "quadrupole_coupling_size_MHz": 584, "highest_NQR_line_MHz": 292}, "Ir3": {"Vzz_1e21_V_per_m2": -9.6, "asymmetry": 0.07, "Vzz_axis": "along c (towards a neighbouring Ga)", "isotope": "191Ir", "quadrupole_coupling_size_MHz": 189, "highest_NQR_line_MHz": 94.8}, "Ga1": {"Vzz_1e21_V_per_m2": null}, "Ga2": {"Vzz_1e21_V_per_m2": -2.93, "asymmetry": 0.0, "isotope": "69Ga", "quadrupole_coupling_size_MHz": 12.1, "highest_NQR_line_MHz": 6.07}, "Al": {"Vzz_1e21_V_per_m2": -0.28, "asymmetry": 0.0, "isotope": "27Al", "quadrupole_coupling_size_MHz": 0.987, "highest_NQR_line_MHz": 0.296}}}, "structure": {"cell": {"a": 4.194, "c": 10.181}, "sites": [["Y", "2g", 0, 0.5, 0.2334], ["Ir", "1a", 0, 0, 0], ["Ir", "1b", 0.5, 0.5, 0], ["Ir", "2g", 0, 0.5, 0.6323], ["Ga", "1c", 0.5, 0.5, 0.5], ["Ga", "2g", 0, 0.5, 0.8722], ["Al", "1d", 0, 0, 0.5]], "relaxed_in": "r²SCAN", "starting_structure": "a calculated one from the Alexandria database"}, "ground_state": {"method": "r²SCAN", "program": "dft", "energy_above_hull_meV_per_atom": 49, "magnetic_order": "none"}, "notes_on_the_results": {"notes": ["In 10²¹ V/m², Vzz comes out as +0.15 (asymmetry 0.00) at Ga1. That isn't given as a value, since it changes much with the k-points.", "By Löwdin's projections in the DFT code, Ir1's d orbitals hold 8.11 electrons, and dxy + dx²−y² − (dxz + dyz)/2 − dz² is −0.13, with z along the axis of Vzz; Ir2's d orbitals hold 8.11 electrons, and dxy + dx²−y² − (dxz + dyz)/2 − dz² is −0.14, with z along the axis of Vzz; Ir3's d orbitals hold 8.27 electrons, and dxy + dx²−y² − (dxz + dyz)/2 − dz² is +0.05, with z along the axis of Vzz. These counts move charge from anions to cations, so they compare only between sites with like neighbours, and to about 0.03 electron. A positive imbalance makes Vzz more positive, but uneven p orbitals, which aren't counted, often outweigh it.", "The gradient at Ir1, Ir2 and Ir3 is less sure than the known error says.", "At Y, Ga2 and Al, a coarser mesh of k-points may change the gradient by up to a quarter, or by 0.04 × 10²¹ V/m² where it is small.", "Where the asymmetry is near 1, Vzz's sign and axis say little."]}, "run_times": {"this_property": ["r²SCAN single point with electric field gradients (10 atoms, 2,250 k-points): 1.7 min on 4 vCPUs (Intel Xeon).", "r²SCAN single point with electric field gradients on a coarser k-mesh as a check (10 atoms, 1,024 k-points): 82 s on 4 vCPUs (Intel Xeon).", "r²SCAN single point (10 atoms, 486 k-points): 30 s on 4 vCPUs (AMD EPYC).", "Together these used 14 vCPU-minutes."]}}